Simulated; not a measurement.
{"property": "adsorption energy", "adsorbate": "Ta(NtBu)(NEt2)3", "adsorbate_name": "(tert-butylimido)tris(diethylamido)tantalum", "adsorbate_formula": "C16H39N4Ta", "surface": "bare rutile TiO₂(110)", "series": ["Adsorption of compounds of Ta on bare rutile TiO₂(110), changing the ligands", "Adsorption of Ta(NtBu)(NEt2)3 on rutile TiO₂(110), changing how the surface is ended"], "definition": "The energy of the slab with one adsorbate, less those of the relaxed clean slab and the free adsorbate, so that a negative one means binding. It has no zero-point, thermal or spin–orbit term.", "method": "Plane-wave PAW DFT, with a dipole correction and Gaussian smearing of 0.01 eV, extrapolated to none. r²SCAN+rVV10 relaxed the slabs at a cutoff of 570 eV with a shifted 2×2 mesh. rev-vdW-DF2, RPBE-D3, HSE06-D3 and ωB97M-V are self-consistent single points on those structures, at 510 eV (570 for ωB97M-V). D3 is the dftd3 library's, with zero damping for RPBE and Becke–Johnson damping for HSE06. The free adsorbate is in a box, at Γ, relaxed from a conformer that the learned potential OrbMol chose. The DFT code's cutoffs are the middle of a smooth edge, and its single points have its search for lower electronic states. The slab's runs have no spin, and that with the adsorbate was tested for a magnetic state.", "slab": "The slab was cut from the bulk crystal, with 3 trilayers, of which the lowest is held. Its back has split water, which stands in for the crystal below. Its pattern was then repeated in a wider cell. Its cell has 104 O, 16 H and 48 Ti, and one adsorbate on one side, which is 0.65 per nm².", "search": "The learned potential PET-MAD with D3 and another learned potential proposed poses from 240 starts and 48 further moves. DFT took a few steps in 10 trials, and went on to relax 4. The search was for the whole molecule, and didn't look for its reactions, whose products may lie much lower. Starts were put in contact, so a barrier may lie between the gas and a structure here.", "known_errors": "Against 25 measured energies of small molecules on bare MgO, TiO₂ and ZnO, r²SCAN+rVV10 passed our check. It missed them by 0.12 eV on average (20% of their mean), always binding too strongly, and changes between like cases by 0.08 eV (23%). The other methods' errors in the energies were 9% in rev-vdW-DF2, 17% in RPBE-D3, 24% in HSE06-D3 and 19% in ωB97M-V. None of those adsorbates had Ta, so this case counts as unchecked. In 76 adsorptions of molecules on silicon and, less often, its oxide and nitride, mostly weak ones, the mean differences from our values corrected to CCSD(T) were 8% (0.05 eV) for r²SCAN+rVV10, 10% for rev-vdW-DF2, 12% for ωB97M-V, 15% for RPBE-D3 and 17% for HSE06-D3. In 70 random cases, two searches that were at least as thorough as this one differed by over 0.05 eV in five (by up to 1.2 eV, or about 50%), and in a sixth only one of them found a minimum with the molecule whole. So a lower structure is missed in a few per cent or more. In 25 cases, 1.3 to 2 times the area moved the energy by 0.02 eV on average (1%), and 0.19 at most. In 27 cases on nine crystalline faces, a slab half as thick again moved it by 0.01 eV on average (1%) and 0.08 at most, but on rutile TiO₂(110) the thickness moved it by up to 0.3 eV (12%).", "notes": ["Binding on this face swings with the number of layers. On the bare slab, split water is bound about 0.1 eV (8%) more strongly than the mean for six and seven layers, and NH₃ within 2% of it. The slab's highest filled level lies in its lower half, about 0.3 eV inside the upper half's gap.", "Relaxed again without the slab, the molecule ended 0.01 eV below its first form in r²SCAN+rVV10, and the energies count from that lower one, which needn't be the lower in the other functionals."], "adsorption_energy_eV": {"r²SCAN+rVV10": -1.5, "rev-vdW-DF2": -1.2, "RPBE-D3": -1.62, "HSE06-D3": -1.85, "ωB97M-V": -1.57}, "agreement": "The 5 functionals agree on the sign. They span 0.65 eV, or 43% of r²SCAN+rVV10's value.", "lower_product_from_another_start": {"about": "So in r²SCAN+rVV10 the whole adsorbate is at best metastable. The barrier to this wasn't calculated and may be high, and other products may lie lower.", "binding": "It is split into C12H29N3Ta (bonded to the surface's O) and C4H10N (bonded to the surface's Ti). Within the adsorbate 1 Ta–N bond opened. Within the slab 1 Ti–O bond opened.", "energy_from_the_same_zero_eV": {"r²SCAN+rVV10": -2.8, "rev-vdW-DF2": -2.34, "RPBE-D3": -2.75, "HSE06-D3": -3.26, "ωB97M-V": -3.02}}, "log10_of_the_desorption_rate_per_s": {"about": "Only an estimate, which takes the binding energy for the barrier. Its prefactor of 1e16 per second is assumed, and could be off by two or three powers of ten. Each 0.1 eV of error in the energy is about another, and r²SCAN+rVV10 mostly binds too strongly, so the true rate is probably higher, and may lie outside the range. A reaction may come first.", "150 °C": {"r²SCAN+rVV10": -2, "range_over_the_functionals": [-6, 2]}, "300 °C": {"r²SCAN+rVV10": 3, "range_over_the_functionals": [0, 5]}}, "in_r²SCAN+rVV10": {"geometry": {"about": "A bond here is a distance within 0.4 Å of the sum of two covalent radii, or 0.3 Å with H, and a partial one within about 0.7 Å.", "binding": "Its H is near enough to the surface's Ti for a long or partial bond.", "bonds_to_the_surface": {"adsorbate H (which had bonds to 1 C) to surface Ti (which had bonds to 5 O)": {"ang": [2.27], "bond_index_ICOBI": [0.05]}}, "height_of_its_lowest_C_over_the_outermost_O_ang": 1.71, "its_most_changed_bonds_free_and_adsorbed_ang": {"Ta–N": [[1.998, 2.043], [1.994, 2.026], [2.007, 1.991], [1.776, 1.772]], "C–H": [[1.098, 1.127], [1.101, 1.109], [1.097, 1.103], [1.093, 1.097]], "C–N": [[1.457, 1.439], [1.457, 1.45], [1.434, 1.44], [1.459, 1.461]]}, "largest_move_in_the_slab_but_for_H_ang": {"O": 0.07}, "shortest_distance_to_its_periodic_images_ang": 3.92}, "parts_of_the_energy_eV": {"straining_the_slab": 0.07, "straining_the_adsorbate": 0.32, "between_its_periodic_images_without_the_slab": -0.04, "joining_the_two_in_those_shapes": -1.85}, "rVV10's_term_within_the_whole_eV": -1.15, "bader_charges_e": {"net_on_the_adsorbate's_atoms": 0.16, "at_its_closest_bonds_before_and_after": {"adsorbate H (which had bonds to 1 C)": [-0.03, -0.12], "surface Ti (which had bonds to 5 O)": [2.33, 2.31]}}, "dipole_of_the_free_adsorbate_debye": 1.63, "shift_of_the_vacuum_level_on_adsorption_eV": -0.76, "other_relaxed_structures": [{"binding": "Its C is near enough to the surface's Ti for a long or partial bond.", "closest_bonds": ["adsorbate C (which had bonds to 1 C and 3 H) to surface Ti (which had bonds to 5 O), 3.01 Å"], "energy_from_the_same_zero_eV": -1.45}], "structure": {"about": "In Å, from the slab's nearest atom, with z along the outward normal.", "cell_ang": [[13.466, 0.0, 0.0], [-6.241, 11.364, 0.0], [0.0, 0.0, 34.0]], "adsorbate": ["Ta 3.16 1.38 3.12", "C 0.60 -1.72 2.65", "C 0.55 -0.44 3.51", "C -0.72 0.35 3.20", "C 0.56 -0.84 4.99", "N 1.71 0.37 3.23", "H 0.66 -1.45 1.60", "H -0.31 -2.31 2.81", "H 1.46 -2.33 2.93", "H -1.61 -0.24 3.42", "H -0.75 0.62 2.14", "H -0.76 1.26 3.80", "H 0.46 0.04 5.63", "H 1.49 -1.35 5.24", "H -0.28 -1.51 5.21", "C 4.33 -2.22 2.92", "C 4.29 -1.17 1.82", "N 4.57 0.20 2.27", "C 5.92 0.64 1.99", "C 7.04 -0.19 2.63", "H 3.61 -1.96 3.70", "H 5.32 -2.28 3.37", "H 4.07 -3.20 2.52", "H 3.29 -1.18 1.36", "H 5.03 -1.46 1.06", "H 6.03 1.69 2.28", "H 6.09 0.65 0.90", "H 6.94 -0.23 3.71", "H 8.01 0.26 2.39", "H 7.05 -1.21 2.25", "C 3.71 5.37 1.74", "C 3.38 4.38 2.86", "N 2.59 3.22 2.45", "C 1.32 3.54 1.84", "C 0.41 4.48 2.61", "H 4.34 6.17 2.11", "H 2.81 5.82 1.32", "H 4.27 4.83 0.96", "H 2.88 4.92 3.67", "H 4.32 4.01 3.28", "H 1.50 4.01 0.83", "H 0.81 2.60 1.62", "H 0.85 5.47 2.74", "H -0.53 4.61 2.07", "H 0.18 4.06 3.60", "C 1.62 2.65 5.95", "C 2.87 1.82 6.18", "N 3.72 1.74 5.00", "C 5.14 1.73 5.31", "C 5.58 0.48 6.07", "H 0.99 2.67 6.84", "H 1.03 2.24 5.12", "H 1.89 3.68 5.69", "H 2.58 0.82 6.53", "H 3.45 2.27 6.99", "H 5.72 1.81 4.39", "H 5.39 2.62 5.91", "H 6.66 0.49 6.25", "H 5.08 0.40 7.03", "H 5.34 -0.41 5.49"], "nearest_atoms_of_the_slab": ["O 0.00 0.00 0.00", "Ti 1.03 4.22 -1.37", "O 5.17 2.83 0.01", "O 4.85 0.34 -1.13", "O 6.05 -1.80 -1.12", "O 2.93 3.87 -1.16", "O 5.52 5.30 -1.13", "Ti 6.74 -0.03 -1.40", "Ti 3.62 5.65 -1.39", "Ti 4.15 -1.44 -1.39", "O 1.74 6.01 -1.07", "O 7.45 1.76 -1.10", "O 2.27 -1.09 -1.10", "O 2.60 1.38 0.01", "O 0.32 2.44 -1.13", "O 8.30 -2.87 0.04", "O -0.31 -2.50 -1.08", "O -0.85 4.59 -1.06", "O 5.72 -4.28 0.04", "O 3.45 -3.23 -1.08", "O 4.34 7.44 -1.06", "Ti 6.48 3.53 -1.06", "Ti 3.89 2.10 -1.06", "Ti 1.30 0.68 -1.07", "Ti -1.29 -0.74 -1.05", "O 8.62 -0.38 -1.08", "O -3.11 5.66 0.04", "Ti 1.57 -2.87 -1.41"]}}, "orbital_levels_from_the_vacuum_eV": {"about": "A thin slab's edges differ from a thick crystal's, and may be those of either face. An empty level within 1.2 eV of the vacuum is left out.", "r²SCAN+rVV10": {"clean_slab_over_the_whole_zone": {"highest_filled": -7.53, "lowest_empty": -5.3}, "free_adsorbate": {"highest_filled": -4.62}, "clean_slab_on_the_mesh": {"highest_filled": -7.58, "lowest_empty": -5.2}, "with_the_adsorbate_on_the_mesh": {"highest_filled": -4.78, "lowest_empty": -4.43, "shares_of_those_on_the_adsorbate": [0.96, 0.0]}}, "HSE06": {"clean_slab_over_the_whole_zone": {"highest_filled": -8.26, "lowest_empty": -4.88}, "free_adsorbate": {"highest_filled": -5.23}, "clean_slab_on_the_mesh": {"highest_filled": -8.32, "lowest_empty": -4.79}, "with_the_adsorbate_on_the_mesh": {"highest_filled": -5.33, "lowest_empty": -4.17, "shares_of_those_on_the_adsorbate": [0.98, 0.0]}}}, "runs_below": "They are those on the slab with its adsorbate, and any that ran out of memory. The references' had like inputs, and are left out with their warnings. The first steps were stopped after six on purpose, which the DFT code can call a failure.", "run_times": ["relaxations with a learned potential, and not DFT (228 atoms): 69 s on one shared H100.", "search for poses with the learned potential PET-MAD-S 1.6.0 and D3 (228 atoms): 4,445 s on 16 vCPUs (AMD EPYC).", "run in the DFT code that needed more memory, 8 runs: 120 to 794 s each on 8 vCPUs (AMD EPYC, Intel Xeon).", "r²SCAN+rVV10 first steps from several poses in the DFT code, 3 runs (228 atoms): 1,336 to 5,019 s each on 16 vCPUs (Intel Xeon).", "r²SCAN+rVV10 relaxation, 4 runs (228 atoms): 416 to 2,799 s each on 16 vCPUs (AMD EPYC, Intel Xeon).", "r²SCAN+rVV10 single point, 3 runs (228 atoms): 797 to 2,646 s each on 32 vCPUs (AMD EPYC, Intel Xeon).", "rev-vdW-DF2 and RPBE single points, 2 runs (228 atoms): 161 to 355 s each on 16 vCPUs (AMD EPYC, Intel Xeon).", "run in the DFT code that needed more memory, 7 runs: 713 to 2,628 s each on 16 vCPUs (AMD EPYC, Intel Xeon).", "HSE06 single point, 2 runs (228 atoms): 1,009 to 1,201 s each on 32 vCPUs (AMD EPYC).", "run in the DFT code that needed more memory, 2 runs: 3,576 to 3,702 s each on 32 vCPUs (AMD EPYC).", "ωB97M-V single point, 2 runs (228 atoms): 4,169 to 8,913 s each on 60 vCPUs (AMD EPYC, Intel Xeon)."]}